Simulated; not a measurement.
{"formula": "CaCeNb2O8", "space_group": "I-4", "property": "refractive index and optical absorption", "method": {"name": "r²SCAN by independent particles, moved to HSE06's gap, without excitons, local fields, phonons or spin–orbit coupling", "program": "dft", "known_error": "In our tests on 54 crystals with direct gaps over 1.2 eV, it missed the refractive index measured below the gap by 3% on average, while Abbe numbers were about a quarter too high, and absorption near the edge was often only half the measured."}, "notes": ["r²SCAN misplaces the f levels of Ce, so the transitions from or to them are unreliable.", "The onsets share the error of HSE06's gap. In our three tests on gaps that end in an empty f level, HSE06 without spin–orbit coupling lay 0 to 1.1 eV above the measured optical gap.", "Coordinates of k are in the reciprocal axes of the conventional cell.", "The remaining notes are on the crystal's structure and ground state.", "The gap in r²SCAN is typically 20 to 30% too narrow, by our tests."], "caution": "Some of these results are doubtful; see the notes after them.", "values": {"refractive_index_at_long_wavelengths": 2.21, "electronic_permittivity": 4.89, "refractive_index_at_589_nm": 2.31, "refractive_index_at_589_nm_by_polarisation": {"across c": 2.34, "along c": 2.26}, "birefringence_at_long_wavelengths": 0.075, "birefringence_at_589_nm": 0.084, "abbe_number": 14, "onset_of_direct_absorption_at_1_per_μm_eV": 3.26, "onset_above_band_gap_eV": 0.04, "onset_of_direct_absorption_at_10_per_μm_eV": 3.36, "direct_absorption_at_589_nm_per_μm": 0, "efficiency_of_an_ideal_solar_cell_0.5_μm_thick_by_direct_absorption_percent": 2.5}, "structure": {"cell": {"a": 5.241, "c": 11.044}, "sites": [["Ca", "2a", 0, 0, 0], ["Ce", "2c", 0, 0.5, 0.25], ["Nb", "2b", 0, 0, 0.5], ["Nb", "2d", 0, 0.5, 0.75], ["O", "8g", 0.1731, 0.2445, 0.4073], ["O", "8g", 0.1817, 0.7461, 0.8379]], "relaxed_in": "r²SCAN", "starting_structure": "a calculated one from the Alexandria database"}, "ground_state": {"method": "r²SCAN", "program": "dft", "energy_above_hull_meV_per_atom": 23, "magnetic_order": "none"}, "notes_on_the_results": {"notes": ["Every transition is moved up by 1.31 eV, which makes the least direct gap 3.24 eV, as in HSE06. That is also its band gap, to within 0.02 eV.", "The transition across r²SCAN's least direct gap, at a point near k = (0.35, 0.03, 1), is weak: its Kane energy 2|p|²/m is 0.05 eV, as a mean over polarisations (0.07 across c and 0.02 along c). That is summed over the 3 transitions within about 0.03 eV of the lowest. No transition at that point up to 3.0 eV higher has a mean Kane energy of 1 eV.", "The polarisations' onsets lie close together: their spread, from where one reaches 1 per μm to where all do, is 0.03 eV.", "Up to 10 eV, the mean ε₂, smoothed by 0.1 eV, has peaks of 3.5 at 3.8 eV and 5.7 at 6.9 eV.", "Spin–orbit coupling, which is left out, narrows the least direct gap by 0.13 eV, and may move the onsets by as much."]}, "run_times": {"this_property": ["HSE06 single point with band energies (12 atoms, 75 k-points, bands at 8 k-points): 1.8 min on 16 vCPUs (Intel Xeon).", "r²SCAN single point with independent-particle optics (12 atoms, 128 k-points, 110 bands, k·p interpolation between the k-points): 60 s on 4 vCPUs (Intel Xeon).", "r²SCAN single point with independent-particle optics (12 atoms, 128 k-points, 1 k-point for the optics, 45 empty bands): 27 s on 4 vCPUs (Intel Xeon).", "Together these used 34 vCPU-minutes."]}}